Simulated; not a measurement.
{"formula": "C22H16N2O2", "space_group": "P-1", "property": "relaxed structure and formation energy", "method": {"name": "r²SCAN+rVV10", "program": "dft", "known_error": "On molecular and organic crystals with hydrogen in our tests, none with a Hubbard U, it put 14 formation energies 0.1 eV per atom below their measured enthalpies, and made volumes 5% too small, on average. Its competing phases and elements may have used any of our builds. Put on one zero, their energies agreed within 0.13 meV per atom in nine of ten, but about one magnetic run in fifty ended in another state."}, "notes": ["A learned potential took the relaxation's first steps, and DFT finished it. No distortion of lower symmetry was looked for, except any that an order of spins or orbitals brings, so the crystal may be unstable against one.", "The hull is built from a list of measured and predicted phases of these elements, in the same method. Most of those were relaxed by a learned potential and then loosely by DFT, which in a few left the potential's cell as it was.", "The formation energy leaves out zero-point energy, which matters with so much hydrogen, and in our tests those of compounds rich in N–H bonds lay 0.06 to 0.19 eV per atom below their measured enthalpies.", "The cohesive energy is relative to free atoms, and not to free molecules.", "An organic compound can lie far above the hull and still keep, since its bonds change only over high barriers.", "The groups are judged by their atoms' distances, and leave out bonds to metals.", "A label such as C1 counts that element's sites, in the structure's order.", "The formation energy is relative to graphite, H₂ molecules, O₂ molecules and N₂ molecules.", "Our list of phases has no other structure of this formula, so none was compared."], "caution": "Some of these results are doubtful; see the notes after them.", "values": {"formation_energy_eV_per_atom": -0.129, "energy_above_hull_meV_per_atom": 142, "cohesive_energy_eV_per_atom": 5.42, "band_gap_eV": 1.28, "gap_is_direct": false, "least_direct_gap_eV": 1.45, "density_g_per_cm3": 1.54, "volume_Å3_per_atom": 8.72, "magnetic_order": "none", "covalent_groups_of_non_metals_per_formula_unit": {"C22H16N2O2": 1}, "dimensions_of_bonding": 0, "is_polar": false, "nearest_neighbours_Å": {"H–N": 1.02, "C–H": 1.08, "C–O": 1.25, "C–N": 1.36, "C–C": 1.37}, "neighbours": {"C1 and C8": "1 N at 1.36 to 1.37 Å and 2 C at 1.39 to 1.42 Å", "C2, C6 and C11": "3 C at 1.38 to 1.50 Å", "C3, C5, C7 and C9": "1 H at 1.08 to 1.09 Å and 2 C at 1.37 to 1.41 Å (C–C–C 120 to 122°)", "C4": "3 H (2 at 1.09 and 1 at 1.10 Å) and 1 C at 1.50 Å", "C10": "1 O at 1.25 Å and 2 C at 1.45 and 1.46 Å", "H1": "1 N at 1.02 Å, facing 1 O at 1.85 Å (N–H···O 156°)", "H2, H3, H4, H5, H6, H7 and H8": "1 C at 1.08 to 1.10 Å", "O": "1 C at 1.25 Å", "N": "1 H at 1.02 Å and 2 C at 1.36 and 1.37 Å (C–N–C 123°)"}, "lowest_mixture_of_other_formulas": [{"formula": "C", "share_of_atoms": 0.488}, {"formula": "NH3·H2O", "space_group": "Pbca", "share_of_atoms": 0.333, "formation_energy_eV_per_atom": -0.675}, {"formula": "CH4", "space_group": "I-43m", "share_of_atoms": 0.179, "formation_energy_eV_per_atom": -0.258, "structure_is_from": "the Materials Project"}], "energy_above_that_mixture_meV_per_atom": 142}, "measured": ["Measured at 123 K: a = 3.865 Å, b = 6.372 Å, c = 15.780 Å, α = 93.94°, β = 91.51° and γ = 100.00° (Mizuguchi et al., Zeitschrift für Kristallographie - New Crystal Structures 217, 525, 2002; COD 8100758). The relaxed volume is 4.0% smaller. In the measured cell, the relaxed fractional coordinates put every atom but H within 0.06 Å of its measured place, and every H within 0.21 Å. A measured place of H is often rough, above all where it was found with X-rays, which hardly see H and put it too near the atom that it is bonded to.", "Measured: volume 9.08 Å³/atom (123 K, diffraction)."], "structure": {"cell": {"a": 3.825, "b": 6.232, "c": 15.616, "alpha": 94.73, "beta": 91.43, "gamma": 98.74}, "sites": [["C", "2i", 0.0331, 0.413, 0.2883], ["C", "2i", 0.0991, 0.3614, 0.8556], ["C", "2i", 0.1113, 0.7415, 0.2132], ["C", "2i", 0.1814, 0.2431, 0.9316], ["C", "2i", 0.1786, 0.6945, 0.7821], ["C", "2i", 0.1843, 0.6333, 0.2854], ["C", "2i", 0.2409, 0.5835, 0.852], ["C", "2i", 0.2943, 0.3995, 0.4279], ["C", "2i", 0.341, 0.2826, 0.4983], ["C", "2i", 0.4125, 0.7457, 0.3559], ["C", "2i", 0.458, 0.6204, 0.4295], ["H", "2i", 0.044, 0.8499, 0.6399], ["H", "2i", 0.0462, 0.0748, 0.9249], ["H", "2i", 0.1022, 0.3221, 0.9918], ["H", "2i", 0.225, 0.912, 0.2135], ["H", "2i", 0.225, 0.1128, 0.4974], ["H", "2i", 0.2931, 0.8636, 0.7787], ["H", "2i", 0.4098, 0.6675, 0.9051], ["H", "2i", 0.4658, 0.2398, 0.9385], ["O", "2i", 0.44, 0.0623, 0.6457], ["N", "2i", 0.0921, 0.3038, 0.3577]], "relaxed_in": "r²SCAN+rVV10", "before_relaxation": {"source": "a measured one from the Crystallography Open Database", "space_group": "P-1", "cell": {"a": 3.865, "b": 6.372, "c": 15.78, "alpha": 93.94, "beta": 91.51, "gamma": 100}, "sites": [["C", "2i", 0.0357, 0.4174, 0.2898], ["C", "2i", 0.0917, 0.3576, 0.8531], ["C", "2i", 0.1166, 0.743, 0.2148], ["C", "2i", 0.1705, 0.2409, 0.9297], ["C", "2i", 0.177, 0.6879, 0.78], ["C", "2i", 0.1859, 0.6347, 0.2868], ["C", "2i", 0.2355, 0.5773, 0.8494], ["C", "2i", 0.2945, 0.4019, 0.4287], ["C", "2i", 0.3414, 0.2848, 0.4984], ["C", "2i", 0.4125, 0.7457, 0.3572], ["C", "2i", 0.4586, 0.62, 0.4304], ["H", "2i", 0.0144, 0.8387, 0.6416], ["H", "2i", 0.0453, 0.0982, 0.9235], ["H", "2i", 0.0994, 0.3117, 0.9797], ["H", "2i", 0.2184, 0.8889, 0.2131], ["H", "2i", 0.232, 0.1386, 0.4978], ["H", "2i", 0.2789, 0.8345, 0.779], ["H", "2i", 0.3764, 0.6508, 0.8963], ["H", "2i", 0.4155, 0.2395, 0.9346], ["O", "2i", 0.4415, 0.0638, 0.6441], ["N", "2i", 0.0911, 0.3072, 0.3587]]}}, "notes_on_the_results": {"notes": ["The strongest bonds, judged by their lengths, form separate C₂₂H₁₆O₂N₂ groups, and the shortest contact between those is H–O at 1.85 Å. Between atoms other than H it is O–N at 2.81 Å.", "No moments survive from a start with parallel spins.", "The band gap is indirect, from the zone-boundary point k = (0.5, 0, 0) to the zone-boundary point k = (0, 0.5, 0). The least direct gap lies at the zone-boundary point k = (0, 0.5, 0). Here k is in the reciprocal axes of the conventional cell.", "In our tests on crystals of molecules, so narrow a gap in r²SCAN+rVV10 was typically 25 to 40% narrower than HSE06's, which may itself be too narrow."]}, "run_times": {"relaxation_and_ground_state": ["The learned potential PET-MAD, first guess at the structure, which DFT may not use (42 atoms): 21 s on 4 vCPUs (Intel Xeon).", "r²SCAN+rVV10 single point (42 atoms, 24 k-points, spin-polarised): 6 s on 16 vCPUs (AMD EPYC).", "r²SCAN+rVV10 relaxation, 3 runs (42 atoms): from 7 s (30 k-points, 2 steps) to 23 s (24 k-points, 15 steps) on 16 vCPUs (AMD EPYC), summing to 45 s.", "r²SCAN+rVV10 single point with band energies, 3 runs (42 atoms, 30 k-points): from 8 s (bands at 15 k-points) to 13 s (bands at 104 k-points) on 16 vCPUs (AMD EPYC), summing to 32 s.", "Together these used 24 vCPU-minutes."]}}